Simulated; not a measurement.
{"formula": "TlFe2PdCl8", "space_group": "C2/m", "property": "Bader charges", "method": {"name": "r²SCAN+U+rVV10 (U = 2.5 eV on Fe), with Bader's analysis of the density", "program": "our DFT code", "known_error": "In our tests on over 100 crystals, our DFT code's and VASP's mean charges of an element differed by 0.01 e in the median, and by about 0.3 e at most, in perchlorates, where our DFT code's match a calculation with all the electrons."}, "notes": ["Sites are numbered by element in the order of the structure's list, and are given only where an element's atoms differ by 0.05 e or more.", "A Bader charge is not an oxidation state: in a salt it's usually smaller, and in an alloy it also counts how the atoms share the space.", "Our own script averages the atoms' charges, and gives any maximum of the density on a bond between two like atoms of a non-metal or metalloid to those atoms.", "The values leave out spin–orbit coupling.", "The remaining notes are on the crystal's structure and ground state.", "r²SCAN+U+rVV10 can choose the wrong magnetic order, or give one to a crystal that really has none."], "caution": "The crystal's structure or ground state is in some doubt; see the notes after the results.", "structure": {"cell": {"a": 12.613, "b": 6.67, "c": 8.045, "beta": 111.33}, "sites": [["Tl", "2a", 0, 0, 0], ["Fe", "4i", 0.1933, 0, 0.6635], ["Pd", "2d", 0, 0.5, 0.5], ["Cl", "4i", 0.1867, 0, 0.3874], ["Cl", "4i", 0.3693, 0, 0.8512], ["Cl", "8j", 0.0969, 0.2548, 0.7253]], "relaxed_in": "r²SCAN+U+rVV10 (U = 2.5 eV on Fe)", "starting_structure": "a calculated one from the Alexandria database"}, "values": {"mean_charges_e": {"Tl": 0.82, "Fe": 1.58, "Pd": 0.61, "Cl": -0.57}, "charges_of_unlike_sites_e": {"Cl1": -0.61, "Cl2": -0.59, "Cl3": -0.55}, "mean_basin_volumes_Å3": {"Tl": 32.0, "Fe": 11.1, "Pd": 20.8, "Cl": 29.5}}, "ground_state": {"method": "r²SCAN+U+rVV10", "program": "our DFT code", "energy_above_hull_meV_per_atom": 104, "magnetic_order": "antiferromagnetic"}, "notes_on_the_results": {"notes": ["The remaining notes are on the crystal's structure and ground state.", "The crystal has moments on Pd, which has no U, and in our tests on such compounds the gap in r²SCAN+U+rVV10 was typically a third of HSE06's."]}, "run_times": {"this_property": ["Our DFT code, r²SCAN+U+rVV10 single point with Bader charges (24 atoms, 72 k-points, spin-polarised): 86 s on 16 vCPUs (Intel Xeon)."]}}